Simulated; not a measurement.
{"formula": "Zn4MnTe4Se", "space_group": "I-4", "property": "Bader charges", "method": {"name": "r²SCAN+rVV10, with Bader's analysis of the density", "program": "our DFT code", "known_error": "In our tests on over 100 crystals, our DFT code's and VASP's mean charges of an element differed by 0.01 e in the median, and by about 0.3 e at most, in perchlorates, where our DFT code's match a calculation with all the electrons."}, "notes": ["A Bader charge is not an oxidation state: in a salt it's usually smaller, and in an alloy it also counts how the atoms share the space.", "Our own script averages the atoms' charges, and gives any maximum of the density on a bond between two like atoms of a non-metal or metalloid to those atoms.", "The values leave out spin–orbit coupling.", "The remaining notes are on the crystal's structure and ground state.", "Without a U, the gap in r²SCAN+rVV10 of a compound with moments on an open d shell can be several times too narrow.", "With spin–orbit coupling a gap in r²SCAN+rVV10 is usually too narrow, so it needn't be nearer the real one than the gap without.", "r²SCAN+rVV10 can choose the wrong magnetic order, or give one to a crystal that really has none."], "caution": "The crystal's structure or ground state is in some doubt; see the notes after the results.", "structure": {"cell": {"a": 9.534, "c": 6.04}, "sites": [["Zn", "8g", 0.0953, 0.3108, 0.4849], ["Mn", "2a", 0, 0, 0], ["Te", "8g", 0.1028, 0.7927, 0.7426], ["Se", "2c", 0, 0.5, 0.25]], "relaxed_in": "r²SCAN+rVV10", "starting_structure": "a calculated one, made by putting other elements into a structure from the Materials Project or the Crystallography Open Database and relaxing it with the learned potential PET-OMat"}, "values": {"mean_charges_e": {"Zn": 0.66, "Mn": 0.96, "Te": -0.69, "Se": -0.82}, "mean_basin_volumes_Å3": {"Zn": 16.3, "Mn": 16.9, "Te": 40.1, "Se": 31.8}}, "ground_state": {"method": "r²SCAN+rVV10", "program": "our DFT code", "energy_above_hull_meV_per_atom": 38, "magnetic_order": "antiferromagnetic"}, "notes_on_the_results": {"notes": ["The remaining notes are on the crystal's structure and ground state.", "The ground state's band edges weren't searched for again with spin–orbit coupling, so its gap with that may be too wide."]}, "run_times": {"this_property": ["Our DFT code, r²SCAN+rVV10 single point with Bader charges (20 atoms, 80 k-points, spin-polarised): 1.8 min on 16 vCPUs (Intel Xeon)."]}}